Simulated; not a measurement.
{"formula": "AgCdInS3", "space_group": "Cm", "property": "doping limits", "method": {"name": "r²SCAN+rVV10 supercells of the charged native defects, at one k-point, corrected for their size, and set against HSE06's band edges", "program": "VASP 6.6.1, with our DFT code for the band edges and the permittivity, and pydefect 0.10.1 for the correction", "known_error": "Where two crystals' limits differed by 0.75 eV or more, the one with the lower value had reached the higher measured carrier density in 26 of 26 p-type pairs, mostly against three oxides, and 36 of 47 n-type ones, and in wide gaps the limits can be too hopeful by 0.7 eV or more."}, "notes": ["The limits are from vacancies of Ag, Cd, In and S; interstitial Ag, Cd, In and S; the antisites S on Ag, S on Cd, S on In, Ag on S, Cd on S, Cd on Ag, In on S, In on Ag, In on Cd, Ag on Cd, Ag on In and Cd on In. Net charges are in brackets, with any spin. With its electrons paired, each is taken at its usual charges, or, if it has none, at growing charges of both signs, up to one that is too great for it, and beyond 4 only as far as its ions' full charges lead. Unpaired electrons are tried where one of those states has a level for them. A listed state needn't be the defect's stable one anywhere in the gap, and at a high charge may include carriers that the host traps beside it. The supercell has 48 atoms, and its images lie 10.0 Å apart. There, at one mean-value k-point, away from Γ, VASP relaxed 135 defect structures with PBEsol, and then, with r²SCAN+rVV10, each defect's best at each charge that it held. A relaxation stops, often at its first step in the second functional, once it is predicted to gain under 4 meV more in the first or 8 meV in the second, and that gain is counted. One that runs out of steps may have up to 50 meV left. The size correction (after Kumagai and Oba) uses a static permittivity of 9.2 to 10.3 by axis.", "A limit is the Fermi level at which the first of these native defects costs nothing, and says nothing of whether a dopant dissolves or is shallow.", "The remaining notes are on the crystal's structure and ground state.", "r²SCAN+rVV10 puts Cu's and Ag's filled d levels too high, so such a compound's gap is typically 0.6 to 1.1 eV too narrow, and can close."], "structure": {"cell": {"a": 13.647, "b": 4.076, "c": 5.87, "beta": 115.59}, "sites": [["Ag", "2a", 0, 0, 0], ["Cd", "2a", 0.3358, 0, 0.3373], ["In", "2a", 0.6627, 0, 0.6511], ["S", "2a", 0.167, 0, 0.9073], ["S", "2a", 0.5004, 0, 0.2547], ["S", "2a", 0.829, 0, 0.5848]], "relaxed_in": "r²SCAN+rVV10", "starting_structure": "a calculated one, made by putting other elements into a structure from the Materials Project or the Crystallography Open Database and relaxing it with the learned potential PET-OMat"}, "values": {"host_band_gap_eV": 1.25, "p_type_limit_above_valence_band_eV": 0.35, "n_type_limit_below_conduction_band_eV": 0.17, "growth_for_these_limits": "the best for each doping"}, "ground_state": {"method": "r²SCAN+rVV10", "program": "our DFT code", "energy_above_hull_meV_per_atom": 20, "magnetic_order": "none"}, "notes_on_the_results": {"notes": ["Aligned by the mean electrostatic potential, HSE06's valence-band top lies 0.46 eV below r²SCAN+rVV10's, and its conduction-band bottom 0.24 eV above r²SCAN+rVV10's, whose gap is 0.55 eV with the supercell's settings. The chemical potentials are bounded by the crystal's competing phases, calculated in our DFT code with r²SCAN+rVV10 at 0 K. Any lower form of its own formula is ignored. These energies put the crystal 20 meV per atom above its competing phases of other formulas, which is within the functional's error, so it is taken as level with them, which narrows the chemical potentials' range or fixes them.", "p-type limit: 0.35 eV, counted from the valence-band top into the gap. With the Fermi level there, Cd on Ag (+) costs nothing. This is with chemical potentials, counted from the elements at 0 K, of −0.12 eV for Ag, −1.49 eV for Cd, −1.96 eV for In and −0.08 eV for S, in equilibrium with solid Ag₂S from the Materials Project, solid CdS from the Materials Project, solid CdIn₂S₄ from the Materials Project and solid AgS₂ (structure by analogy). The limit depends on how stable solid AgS₂ really is, for which only a predicted structure was used.", "In that growth, with the Fermi level at the valence-band top, the formation energies, in the order in which the donors would pin it, are −0.35 eV for Cd on Ag (+), −0.28 eV for In on Cd (+), −0.03 eV for In on Ag (2+), 0.44 eV for interstitial Ag (+), 1.30 eV for interstitial Cd (2+), 2.22 eV for interstitial In (3+), 1.57 eV for the S vacancy (2+), 2.51 eV for Ag on S (3+), 4.10 eV for Cd on S (4+), 2.15 eV for S on Cd (2+), 3.38 eV for In on S (3+), 1.13 eV for S on Ag (+), 2.30 eV for interstitial In (2+, spin 1/2), 1.31 eV for In on Ag (+, spin 1/2), 4.05 eV for Cd on S (3+, spin 1/2), 2.71 eV for Ag on S (2+, spin 1/2), 2.85 eV for Cd on S (2+), 1.63 eV for S on In (+), 3.53 eV for In on S (2+, spin 1/2), 1.88 eV for S on Cd (+, spin 1/2), 1.90 eV for Ag on S (+), 2.32 eV for interstitial Cd (+, spin 1/2), 2.58 eV for interstitial In (+), 2.66 eV for the S vacancy (+, spin 1/2), 3.36 eV for Cd on S (+, spin 1/2) and 3.65 eV for In on S (+). Where a defect costs more at a greater charge, by these energies it never takes that charge with the Fermi level in the gap. Cd on Ag (+) has 4 S at 2.52 to 2.58 Å, where Ag had 4 S at 2.53 to 2.56 Å.", "n-type limit: 0.17 eV, counted from the conduction-band bottom into the gap. With the Fermi level there, Ag on Cd (−) costs nothing. By HSE06's edges that is too near the edge to tell whether n-type doping is hindered. This is with chemical potentials, counted from the elements at 0 K, of 0.00 eV for Ag, −1.25 eV for Cd, −1.60 eV for In and −0.32 eV for S, in equilibrium with elemental Ag, solid Ag₂S from the Materials Project, solid CdS from the Materials Project and solid CdIn₂S₄ from the Materials Project.", "In that growth, with the Fermi level at the conduction-band bottom, the formation energies, in the order in which the acceptors would pin it, are −0.17 eV for Ag on Cd (−), −0.15 eV for Cd on In (−), 0.39 eV for Ag on In (2−), 0.25 eV for the Ag vacancy (−), 0.63 eV for the Cd vacancy (2−), 1.87 eV for the In vacancy (3−), 0.68 eV for Ag on In (−, spin 1/2), 1.80 eV for the In vacancy (2−, spin 1/2), 1.16 eV for the Cd vacancy (−, spin 1/2), 2.34 eV for the S vacancy (2−), 2.81 eV for interstitial S (2−), 4.40 eV for Ag on S (3−), 6.89 eV for Cd on S (4−), 1.74 eV for the S vacancy (−, spin 1/2), 5.45 eV for In on S (3−), 5.93 eV for Cd on S (3−, spin 1/2), 5.11 eV for Cd on S (2−), 5.16 eV for In on S (2−, spin 1/2), 2.64 eV for interstitial S (−, spin 1/2), 2.71 eV for In on Cd (−), 2.89 eV for Ag on S (−), 4.39 eV for In on S (−) and 4.73 eV for Cd on S (−, spin 1/2). Where a defect costs more at a greater charge, by these energies it never takes that charge with the Fermi level in the gap. Ag on Cd (−) has 4 S at 2.47 to 2.53 Å, where Cd had 4 S at 2.49 to 2.58 Å.", "S on Ag (3+), S on Ag (2+), S on Cd (4+), S on Cd (3+), S on In (3+), S on In (2+), In on S (5+) and In on S (4+) are left out, since each doesn't hold that charge here, and takes electrons from the valence band or from distant atoms. Ag on S (2−) is left out, since it doesn't hold that charge here, and gives electrons to the conduction band or to distant atoms. Whether a defect holds a charge was tested only in PBEsol or r²SCAN, so a state that is left out might be held with the Fermi level between r²SCAN's band edge and HSE06's. Both limits lie beyond r²SCAN's own band edges, so such a state could pin the Fermi level sooner. A hole or an electron in a wide orbital that is made of a band's own states is taken to move with that band's edge from r²SCAN to HSE06. The formation energies above include that change, which is 0.46 eV for Cd on S (3+, spin 1/2) and 0.49 eV for In on Cd (−)."]}, "run_times": {"this_property": ["Our DFT code, r²SCAN single point, 2 runs (6 atoms): 6 s (64 k-points) and 18 s (243 k-points) on 4 vCPUs (Intel Xeon).", "Our DFT code, r²SCAN single point with band energies, 2 runs (6 atoms, 144 k-points): 10 s (bands at 10 k-points) and 29 s (bands at 283 k-points) on 4 vCPUs (Intel Xeon).", "Our DFT code, HSE06 single point with band energies (6 atoms, 135 k-points, bands at 1 k-point): 2.4 min on 16 vCPUs (Intel Xeon).", "Our DFT code, r²SCAN single point with band energies (6 atoms, 135 k-points, bands at 4 k-points): 5 s on 4 vCPUs (Intel Xeon 6975P-C).", "Our DFT code, r²SCAN DFPT Γ-point phonons, permittivity and Born charges with their ground state (6 atoms, 243 k-points, further k-points of its own for the field's response): 7 s on one H100 GPU.", "pydefect, finite-size charge corrections, 184 runs: 1 to 4 s each on 4 vCPUs, summing to 7.1 min.", "Its runs, timed or not, include those on the perfect crystal, and any on an element, but not those behind its hull of competing phases."]}}